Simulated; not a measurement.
{"formula": "La4MnOSe6", "space_group": "P6_3mc", "property": "relaxed structure and formation energy", "method": {"name": "r²SCAN", "program": "dft", "known_error": "On compounds other than oxides and halides in our tests, it missed measured formation enthalpies by 0.06 eV per atom and volumes by 1.6% on average. Its competing phases and elements may have used any of our builds. Put on one zero, their energies agreed within 0.13 meV per atom in nine of ten, but about one magnetic run in fifty ended in another state."}, "notes": ["A learned potential took the relaxation's first steps, and DFT finished it. No distortion of lower symmetry was looked for, except any that an order of spins or orbitals brings, so the crystal may be unstable against one.", "The hull is built from a list of measured and predicted phases of these elements, in the same method. Most of those were relaxed by a learned potential and then loosely by DFT, which in a few left the potential's cell as it was.", "In our tests the cohesive energies of 22 transition metals missed by 0.4 eV per atom on average, and a compound carries its elements' errors in proportion.", "A label such as La1 counts that element's sites, in the structure's order.", "Our list of phases has no other structure of this formula, so none was compared.", "r²SCAN can choose the wrong magnetic order, or give one to a crystal that really has none."], "caution": "Some of these results are doubtful; see the notes after them.", "values": {"formation_energy_eV_per_atom": -2.333, "energy_above_hull_meV_per_atom": 5, "cohesive_energy_eV_per_atom": 5.41, "band_gap_eV": 1.94, "gap_is_direct": false, "least_direct_gap_eV": 2.08, "density_g_per_cm3": 6.16, "volume_Å3_per_atom": 24.72, "magnetic_order": "antiferromagnetic", "kind_of_order_is_decided_in_this_method": true, "net_moment_μB_per_formula_unit": 0.0, "dimensions_of_bonding": 3, "is_polar": true, "nearest_neighbours_Å": {"La–O": 2.39, "Mn–Se": 2.65, "La–Se": 2.98}, "neighbours": {"La1": "1 O at 2.39 Å and 6 Se (3 at 2.98 and 3 at 3.57 Å) [3 more Se at 3.74 Å]", "La2": "1 O at 2.41 Å and 7 Se (4 at 3.06, 1 at 3.10 and 2 at 3.33 Å)", "Mn": "6 Se (3 at 2.65 and 3 at 2.89 Å) [MnSe₆ octahedron, angles 79 to 97°]", "O": "4 La (1 at 2.39 and 3 at 2.41 Å)", "Se1": "2 Mn at 2.65 and 2.89 Å and 4 La (2 at 3.06, 1 at 3.10 and 1 at 3.57 Å)", "Se2": "5 La (1 at 2.98, 2 at 3.06 and 2 at 3.33 Å)"}, "shortest_distances_of_other_pairs_Å": {"Mn–Mn": 3.56, "La–Mn": 3.62, "La–La": 3.93}, "lowest_mixture_of_other_formulas": [{"formula": "La2Se3", "space_group": "Pnma", "share_of_atoms": 0.625, "formation_energy_eV_per_atom": -2.348, "structure_is_by_analogy": true}, {"formula": "La2MnO2Se2", "space_group": "P-4m2", "share_of_atoms": 0.292, "formation_energy_eV_per_atom": -2.717, "structure_is_by_analogy": true}, {"formula": "MnSe", "space_group": "F-43m", "share_of_atoms": 0.083, "formation_energy_eV_per_atom": -0.94, "structure_is_from": "the Materials Project"}], "energy_above_that_mixture_meV_per_atom": 5}, "measured": ["Measured at an unlisted temperature: a = 9.760 Å and c = 7.072 Å (Ijjaali et al., Journal of Solid State Chemistry 178, 1503, 2005; COD 1535759). The relaxed volume is 1.7% larger. In the measured cell, the relaxed fractional coordinates put every atom within 0.03 Å of its measured place.", "Measured: volume 24.31 Å³/atom (diffraction)."], "structure": {"cell": {"a": 9.814, "c": 7.114}, "sites": [["La", "2b", "1/3", "2/3", 0], ["La", "6c", 0.1999, 0.8001, 0.4524], ["Mn", "2a", 0, 0, 0.2789], ["O", "2b", "1/3", "2/3", 0.3362], ["Se", "6c", 0.1247, 0.8753, 0.0552], ["Se", "6c", 0.47, 0.53, 0.7373]], "relaxed_in": "r²SCAN", "before_relaxation": {"source": "a measured one from the Crystallography Open Database", "space_group": "P6_3mc", "cell": {"a": 9.76, "c": 7.072}, "sites": [["La", "2b", "1/3", "2/3", 0], ["La", "6c", 0.1999, 0.8001, 0.4533], ["Mn", "2a", 0, 0, 0.281], ["O", "2b", "1/3", "2/3", 0.3405], ["Se", "6c", 0.1261, 0.8739, 0.0526], ["Se", "6c", 0.4711, 0.5289, 0.7371]]}}, "notes_on_the_results": {"notes": ["Through its 1 O and 6 Se, La1 shares edges with 12 La, and corners with 6 Mn. Through its 1 O and 7 Se, La2 shares faces with 2 La and 1 Mn, edges with 8 La and 1 Mn, and corners with 6 La and 1 Mn. Through its 6 Se, Mn shares faces with 3 La and 2 Mn, edges with 3 La, and corners with 9 La.", "The formation energy is relative to double hcp La, antiferromagnetic δ-Mn (lower in r²SCAN than its usual form), O₂ molecules and trigonal Se.", "The MnSe in the mixture lies 40 meV per atom below its usual form, which is in space group Fm-3m (COD 1541251).", "The relaxed crystal is itself among the listed phases, one from the Materials Project, and the Materials Project or the COD lists a sample in its space group.", "The band gap is indirect, from A to H. The least direct gap lies at A.", "Without a U, the gap in r²SCAN of a compound with moments on an open d shell can be several times too narrow."]}, "run_times": {"relaxation_and_ground_state": ["r²SCAN single point, 2 runs (24 atoms, 36 k-points, spin-polarised): 56 s (light settings) and 83 s on 4 vCPUs.", "r²SCAN single point, 8 runs (spin-polarised): from 19 s (24 atoms, 36 k-points, light settings) to 48 s (48 atoms, 32 k-points, light settings) on 16 vCPUs, summing to 4.7 min.", "r²SCAN relaxation (24 atoms, 36 k-points, spin-polarised, 6 steps): 58 s on 16 vCPUs (AMD EPYC).", "r²SCAN single point with band energies, 2 runs (24 atoms, 96 k-points, spin-polarised): 66 s (bands at 16 k-points) and 1.9 min (bands at 51 k-points) on 16 vCPUs (AMD EPYC).", "Together these used 2.5 vCPU-hours."]}}